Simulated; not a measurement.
{"formula": "Rh3In2Sb", "space_group": "Cmcm", "property": "electric field gradients and quadrupole couplings", "method": {"name": "r²SCAN", "program": "dft", "known_error": "In our tests on 74 crystals, 83 quadrupole couplings of various elements lay typically 10% from the measured ones, and within 25% four times in five, though small ones can be far off."}, "notes": ["The gradients are for atoms at rest. Vzz is the tensor's principal value of largest size. A coupling is the size of eQVzz/h, for the isotope's tabulated quadrupole moment Q (Stone, IAEA, INDC(NDS)-0833, 2021). A site's number counts its element's sites in the structure's order.", "Spin–orbit coupling is left out, which can move the gradients at and beside In and Sb. In our tests it moved some heavy elements' by next to nothing, and Bi's in Bi₂Se₃ by over half."], "caution": "Some of these results are doubtful; see the notes after them.", "structure": {"cell": {"a": 11.653, "b": 6.75, "c": 5.839}, "sites": [["Rh", "4a", 0, 0, 0], ["Rh", "8e", 0.3513, 0, 0], ["In", "8g", 0.1755, 0.1604, 0.25], ["Sb", "4c", 0, 0.6838, 0.25]], "relaxed_in": "r²SCAN", "starting_structure": "a calculated one from the Alexandria database"}, "values": {"sites": {"Rh1": {"Vzz_1e21_V_per_m2": -10.7, "asymmetry": 0.03}, "Rh2": {"Vzz_1e21_V_per_m2": -10.1, "asymmetry": 0.09}, "In": {"Vzz_1e21_V_per_m2": -6.35, "asymmetry": 0.35, "isotope": "115In", "quadrupole_coupling_size_MHz": 119, "highest_NQR_line_MHz": 19.6}, "Sb": {"Vzz_1e21_V_per_m2": -7.97, "asymmetry": 0.28, "Vzz_axis": "along b", "isotope": "121Sb", "quadrupole_coupling_size_MHz": 105, "highest_NQR_line_MHz": 30.9}}}, "ground_state": {"method": "r²SCAN", "program": "dft", "energy_above_hull_meV_per_atom": 111, "magnetic_order": "none"}, "notes_on_the_results": {"notes": ["By Löwdin's projections, Sb's p orbital along the axis of Vzz holds 1.08 electrons, and the two across it 1.01 each on average. These counts move charge from anions to cations, so they compare only between sites with like neighbours, and to about 0.03 electron. In our tests an imbalance of under 0.2 electron followed the gradient poorly.", "At Rh1, Rh2 and In, a coarser mesh of k-points may change the gradient by up to a quarter, or by 0.04 × 10²¹ V/m² where it is small."]}, "run_times": {"this_property": ["r²SCAN single point with electric field gradients (12 atoms, 900 k-points): 23 s on 16 vCPUs (Intel Xeon).", "r²SCAN single point with electric field gradients (12 atoms, 360 k-points): 53 s on 4 vCPUs (Intel Xeon).", "r²SCAN single point (12 atoms, 360 k-points): 87 s on 4 vCPUs (Intel Xeon).", "Together these used 15 vCPU-minutes."]}}